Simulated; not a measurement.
{"formula": "Ca7RhN6", "space_group": "Ibam", "property": "electric field gradients and quadrupole couplings", "method": {"name": "r²SCAN", "program": "dft", "known_error": "In our tests on 74 crystals, none a known magnet or with a U, 83 quadrupole couplings lay typically 10% from the measured ones, but small ones can be far off, and in four salts with nearly degenerate d orbitals Fe's Mössbauer splittings were mostly 1.6 to 3 times too large."}, "notes": ["The gradients are for atoms at rest. Vzz is the tensor's principal value of largest size. A coupling is the size of eQVzz/h, for the isotope's tabulated quadrupole moment Q (Stone, IAEA, INDC(NDS)-0833, 2021). A site's number counts its element's sites in the structure's order.", "The remaining notes are on the crystal's structure and ground state.", "r²SCAN can choose the wrong magnetic order, or give one to a crystal that really has none."], "caution": "Some of these results are doubtful; see the notes after them.", "structure": {"cell": {"a": 6.352, "b": 11.639, "c": 12.138}, "sites": [["Ca", "4a", 0, 0, 0.25], ["Ca", "8j", 0.2215, 0.0485, 0], ["Ca", "16k", 0.127, 0.2819, 0.1312], ["Rh", "4b", 0.5, 0, 0.25], ["N", "8j", 0.1108, 0.8504, 0], ["N", "16k", 0.2027, 0.3832, 0.3064]], "relaxed_in": "r²SCAN", "starting_structure": "a calculated one from the Materials Project"}, "values": {"sites": {"Ca1": {"Vzz_1e21_V_per_m2": 7.04, "asymmetry": 0.62, "isotope": "43Ca", "quadrupole_coupling_size_MHz": 6.94, "highest_NQR_line_MHz": 1.43}, "Ca2": {"Vzz_1e21_V_per_m2": 3.87, "asymmetry": 0.31, "isotope": "43Ca", "quadrupole_coupling_size_MHz": 3.82, "highest_NQR_line_MHz": 0.811}, "Ca3": {"Vzz_1e21_V_per_m2": -1.89, "asymmetry": 0.88, "isotope": "43Ca", "quadrupole_coupling_size_MHz": 1.87, "highest_NQR_line_MHz": 0.366}, "Rh": {"Vzz_1e21_V_per_m2": 1.55, "asymmetry": 0.52}, "N1": {"Vzz_1e21_V_per_m2": -1.27, "asymmetry": 0.08, "Vzz_axis": "towards a neighbouring Ca", "isotope": "14N", "quadrupole_coupling_size_MHz": 0.629, "highest_NQR_line_MHz": 0.485}, "N2": {"Vzz_1e21_V_per_m2": 3.13, "asymmetry": 0.38, "isotope": "14N", "quadrupole_coupling_size_MHz": 1.55, "highest_NQR_line_MHz": 1.31}}}, "ground_state": {"method": "r²SCAN", "program": "dft", "energy_above_hull_meV_per_atom": 88, "magnetic_order": "antiferromagnetic"}, "notes_on_the_results": {"notes": ["By Löwdin's projections, N1's p orbital along the axis of Vzz holds 1.46 electrons, and the two across it 1.43 each on average; N2's p orbital along the axis of Vzz holds 1.30 electrons, and the two across it 1.46 each on average. These counts move charge from anions to cations, so they compare only between sites with like neighbours, and to about 0.03 electron. In our tests an imbalance of under 0.2 electron followed the gradient poorly.", "The gradients are those of the magnetic state, whose order, uneven filling of the orbitals or slight distortion can give a site a gradient or an asymmetry that the structure's symmetry forbids. Where it makes a site's atoms differ, the largest is given. Vzz runs from +3.68 to +3.87 at Ca2. An NQR line leaves out the hyperfine field of that order, which would split it.", "Where the asymmetry is near 1, Vzz's sign and axis say little.", "The remaining notes are on the crystal's structure and ground state.", "Without a U, the gap in r²SCAN of a compound with moments on an open d shell can be several times too narrow.", "The ground state leaves out spin–orbit coupling, which is strong on Rh, and can change or remove the moments, and with them the order and any gap."]}, "run_times": {"this_property": ["r²SCAN single point with electric field gradients (56 atoms, 45 k-points, spin-polarised): 56 s on 16 vCPUs (AMD EPYC).", "r²SCAN single point (56 atoms, 45 k-points, spin-polarised): 82 s on 16 vCPUs (AMD EPYC).", "Together these used 37 vCPU-minutes."]}}